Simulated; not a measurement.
{"series": "The ions of La(OiPr)2X, in the gas", "what_changes": "the ligand X", "about": "These values are gathered from the members' own records, and the series may have further members that aren't given here. A pair of members is compared in the methods that have both. The methods disagree on it if two put it in opposite orders, each by more than any stated margin, and it's otherwise too close to tell if one is within that margin. Signs are counted likewise. A percentage is null where the mean size is within the margin. Agreement between methods doesn't show that they're right.", "quantities": [{"quantity": "the vertical ionisation energy, in eV", "methods_and_checks": ["Single points in PySCF, in a triple-zeta basis with diffuse functions (quadruple zeta for CCSD(T)), on ωB97X-D3(BJ) structures, with a shared spin–orbit shift and, unless the value is vertical, zero-point energy. A member may never have been made. The check that follows covers only the members that are marked as within it. On 24 measured vertical ionisation energies of transition metals' compounds (d⁰ and d¹⁰ halides and oxides, metallocenes and two carbonyls), ωB97M-V is off by a mean of 0.22 eV (2.3%), which passes the limit of 5% that was set beforehand, as do its trends."], "members": [{"member": "LaH(OiPr)2 (X = H)", "ωB97M-V": 8.24, "PBE0-D3(BJ)": 7.89, "r²SCAN-D4": 7.62, "B2GP-PLYP-D3(BJ)": 7.96}, {"member": "La(NH2)(OiPr)2 (X = NH2, amido)", "ωB97M-V": 8.36, "PBE0-D3(BJ)": 8.0, "r²SCAN-D4": 7.64, "B2GP-PLYP-D3(BJ)": 8.28}, {"member": "La(OH)(OiPr)2 (X = OH, hydroxo)", "note": "In PBE0-D3(BJ), La(OH)(OiPr)2⁺ at the neutral's structure slid away from the electronic state that it started in.", "ωB97M-V": 9.01, "PBE0-D3(BJ)": 8.55, "r²SCAN-D4": 8.16, "B2GP-PLYP-D3(BJ)": 9.12}], "agreement": {"margin": 0.05, "all methods": {"on_each_member's_sign": {"agree": 3, "disagree": 0}, "on_each_pair's_order": {"agree": 2, "disagree": 0, "too_close_to_tell": 1}}, "PBE0-D3(BJ) against ωB97M-V": {"on_each_member's_sign": {"agree": 3, "disagree": 0}, "on_each_pair's_order": {"agree": 3, "disagree": 0}, "mean_difference": -0.39, "mean_absolute_difference_as_percent_of_the_mean_size": 4.6, "mean_absolute_difference_in_changes_between_members_as_percent_of_their_mean_size": 14.3}, "r²SCAN-D4 against ωB97M-V": {"on_each_member's_sign": {"agree": 3, "disagree": 0}, "on_each_pair's_order": {"agree": 2, "disagree": 0, "too_close_to_tell": 1}, "mean_difference": -0.73, "mean_absolute_difference_as_percent_of_the_mean_size": 8.6, "mean_absolute_difference_in_changes_between_members_as_percent_of_their_mean_size": 29.9}, "B2GP-PLYP-D3(BJ) against ωB97M-V": {"on_each_member's_sign": {"agree": 3, "disagree": 0}, "on_each_pair's_order": {"agree": 3, "disagree": 0}, "mean_difference": -0.0833, "mean_absolute_difference_as_percent_of_the_mean_size": 1.8, "mean_absolute_difference_in_changes_between_members_as_percent_of_their_mean_size": 50.6}}}, {"quantity": "the adiabatic ionisation energy, in eV", "methods_and_checks": ["Single points in PySCF, in a triple-zeta basis with diffuse functions (quadruple zeta for CCSD(T)), on ωB97X-D3(BJ) structures, with a shared spin–orbit shift and, unless the value is vertical, zero-point energy. A member may never have been made. Each ion has the lowest form that any start reached. Other isomers weren't searched for, and may lie lower. The check that follows covers only the members that are marked as within it. On 23 measured adiabatic ionisation energies of transition metals' compounds (small oxides, carbonyls, Cp compounds and three monofluorides), ωB97M-V is off by a mean of 0.22 eV (2.9%), which passes the limit of 5% that was set beforehand, as do its trends."], "members": [{"member": "LaH(OiPr)2 (X = H)", "note": "LaH(OiPr)2⁺ has 1 new O–H contact at a bonding distance (0.97 Å). So this value isn't comparable with an intact ion's.", "ωB97M-V": 6.76, "PBE0-D3(BJ)": 6.59, "r²SCAN-D4": 6.6, "B2GP-PLYP-D3(BJ)": 6.61}, {"member": "La(NH2)(OiPr)2 (X = NH2, amido)", "ωB97M-V": 7.43, "PBE0-D3(BJ)": 7.29, "r²SCAN-D4": 7.18, "B2GP-PLYP-D3(BJ)": 7.36}, {"member": "La(OH)(OiPr)2 (X = OH, hydroxo)", "ωB97M-V": 8.14, "PBE0-D3(BJ)": 8.0, "r²SCAN-D4": 7.88, "B2GP-PLYP-D3(BJ)": 8.22}], "agreement": {"margin": 0.05, "all methods": {"on_each_member's_sign": {"agree": 3, "disagree": 0}, "on_each_pair's_order": {"agree": 3, "disagree": 0}}, "PBE0-D3(BJ) against ωB97M-V": {"on_each_member's_sign": {"agree": 3, "disagree": 0}, "on_each_pair's_order": {"agree": 3, "disagree": 0}, "mean_difference": -0.15, "mean_absolute_difference_as_percent_of_the_mean_size": 2.0, "mean_absolute_difference_in_changes_between_members_as_percent_of_their_mean_size": 2.2}, "r²SCAN-D4 against ωB97M-V": {"on_each_member's_sign": {"agree": 3, "disagree": 0}, "on_each_pair's_order": {"agree": 3, "disagree": 0}, "mean_difference": -0.223, "mean_absolute_difference_as_percent_of_the_mean_size": 3.0, "mean_absolute_difference_in_changes_between_members_as_percent_of_their_mean_size": 7.2}, "B2GP-PLYP-D3(BJ) against ωB97M-V": {"on_each_member's_sign": {"agree": 3, "disagree": 0}, "on_each_pair's_order": {"agree": 3, "disagree": 0}, "mean_difference": -0.0467, "mean_absolute_difference_as_percent_of_the_mean_size": 1.3, "mean_absolute_difference_in_changes_between_members_as_percent_of_their_mean_size": 16.7}}}, {"quantity": "the adiabatic electron affinity, in eV", "methods_and_checks": ["Single points in PySCF, in a triple-zeta basis with diffuse functions (quadruple zeta for CCSD(T)), on ωB97X-D3(BJ) structures, with a shared spin–orbit shift and, unless the value is vertical, zero-point energy. A member may never have been made. Each ion has the lowest form that any start reached. Other isomers weren't searched for, and may lie lower. The check that follows covers only the members that are marked as within it. On 36 measured adiabatic electron affinities of transition metals' compounds (mostly oxides and carbonyls, with only two halides), ωB97M-V is off by a mean of 0.20 eV (9.8%), which passes the limit of 12% that was set beforehand, as do its trends."], "members": [{"member": "LaH(OiPr)2 (X = H)", "ωB97M-V": 0.45, "PBE0-D3(BJ)": 0.6, "r²SCAN-D4": 0.61, "B2GP-PLYP-D3(BJ)": 0.55}, {"member": "La(NH2)(OiPr)2 (X = NH2, amido)", "ωB97M-V": 0.31, "PBE0-D3(BJ)": 0.46, "r²SCAN-D4": 0.48, "B2GP-PLYP-D3(BJ)": 0.42}, {"member": "La(OH)(OiPr)2 (X = OH, hydroxo)", "ωB97M-V": 0.32, "PBE0-D3(BJ)": 0.47, "r²SCAN-D4": 0.48, "B2GP-PLYP-D3(BJ)": 0.43}], "agreement": {"margin": 0.05, "all methods": {"on_each_member's_sign": {"agree": 3, "disagree": 0}, "on_each_pair's_order": {"agree": 2, "disagree": 0, "too_close_to_tell": 1}}, "PBE0-D3(BJ) against ωB97M-V": {"on_each_member's_sign": {"agree": 3, "disagree": 0}, "on_each_pair's_order": {"agree": 2, "disagree": 0, "too_close_to_tell": 1}, "mean_difference": 0.15, "mean_absolute_difference_as_percent_of_the_mean_size": 41.7, "mean_absolute_difference_in_changes_between_members_as_percent_of_their_mean_size": 0.0}, "r²SCAN-D4 against ωB97M-V": {"on_each_member's_sign": {"agree": 3, "disagree": 0}, "on_each_pair's_order": {"agree": 2, "disagree": 0, "too_close_to_tell": 1}, "mean_difference": 0.163, "mean_absolute_difference_as_percent_of_the_mean_size": 45.4, "mean_absolute_difference_in_changes_between_members_as_percent_of_their_mean_size": 7.1}, "B2GP-PLYP-D3(BJ) against ωB97M-V": {"on_each_member's_sign": {"agree": 3, "disagree": 0}, "on_each_pair's_order": {"agree": 2, "disagree": 0, "too_close_to_tell": 1}, "mean_difference": 0.107, "mean_absolute_difference_as_percent_of_the_mean_size": 29.6, "mean_absolute_difference_in_changes_between_members_as_percent_of_their_mean_size": 7.1}}}, {"quantity": "the peak of the total cross section for ionisation by electrons, in Å²", "methods_and_checks": ["The binary-encounter-Bethe (BEB) model, on PySCF's Hartree–Fock orbitals with its threshold moved to DFT's ionisation energy, or on G₀W₀'s levels from ωB97X-D3(BJ). Both have core potentials beyond Ne. On 1 measured peak cross section of a transition metal's compound, BEB on Hartree–Fock's levels is off by 0.30 Å² (2.0%), but that is too few to judge."], "members": [{"member": "LaH(OiPr)2 (X = H)", "BEB on Hartree–Fock's levels": 24.8, "BEB on G₀W₀'s levels": 28.4}, {"member": "La(NH2)(OiPr)2 (X = NH2, amido)", "BEB on Hartree–Fock's levels": 27.0, "BEB on G₀W₀'s levels": 31.1}, {"member": "La(OH)(OiPr)2 (X = OH, hydroxo)", "BEB on Hartree–Fock's levels": 26.9, "BEB on G₀W₀'s levels": 30.1}], "agreement": {"BEB on G₀W₀'s levels against BEB on Hartree–Fock's levels": {"on_each_member's_sign": {"agree": 3, "disagree": 0}, "on_each_pair's_order": {"agree": 3, "disagree": 0}, "mean_difference": 3.63, "mean_absolute_difference_as_percent_of_the_mean_size": 13.9, "mean_absolute_difference_in_changes_between_members_as_percent_of_their_mean_size": 40.9}}}, {"quantity": "the mean static electronic polarisability, in Å³", "methods_and_checks": ["ωB97M-V without its VV10 term, in PySCF, with all electrons in x2c-TZVPPall and diffuse functions. The polarisability is the electronic part alone, from the dipole in small static fields. The check that follows covers only the members that are marked as within it. On 16 measured polarisabilities (of hydrides, halides, three metallocenes and OsO4), ωB97M-V is off by a mean of 0.31 Å³ (3.6%), which passes the limit of 6% that was set beforehand, as do its trends."], "members": [{"member": "LaH(OiPr)2 (X = H)", "ωB97M-V": 20.4}, {"member": "La(NH2)(OiPr)2 (X = NH2, amido)", "ωB97M-V": 21.1}, {"member": "La(OH)(OiPr)2 (X = OH, hydroxo)", "ωB97M-V": 19.8}]}]}